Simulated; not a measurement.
{"formula": "BaZnIrO5", "space_group": "C2/c", "property": "infrared spectrum", "method": {"name": "r²SCAN, from the harmonic vibrations at Γ and the Born charges, with those charges from Berry phases, and with the electronic permittivity in HSE06", "program": "dft", "known_error": "In our tests of r²SCAN on 200 measured infrared and Raman lines of 41 crystals, half of the frequencies were within 1.6% and nine in ten within 7%, soft ones worst, but no intensity was compared with a measurement; none of those tests was on a magnet."}, "notes": ["In our tests HSE06's electronic permittivity was 5% below the measured one in MnO, and 7 to 25% below PBEsol+U's in four oxides.", "By symmetry, the optical modes are 9Ag + 12Bg, seen in Raman spectra alone; and 11Au + 13Bu, seen in infrared spectra alone.", "Only a few kinds of bond are examined in naming a mode's motion, so it may also stretch others.", "The lines are at their harmonic, transverse frequencies. Stability away from Γ wasn't calculated. Intensities are areas, averaged over directions and for a mole of the formula as it's written. A relative one has the largest as 100, and is null where symmetry forbids the line. Brackets give the direction of the field that is absorbed. Only the main shares of the kinetic energy are given.", "The values leave out spin–orbit coupling.", "The remaining notes are on the crystal's structure and ground state.", "With spin–orbit coupling a gap in r²SCAN is usually too narrow, so it needn't be nearer the real one than the gap without.", "The magnetic orders were compared without spin–orbit coupling, which is strong on Ir, and can change which is lowest.", "r²SCAN can choose the wrong magnetic order, or give one to a crystal that really has none."], "caution": "Some of these results are doubtful; see the notes after them.", "structure": {"cell": {"a": 6.811, "b": 9.579, "c": 7.312, "beta": 111.02}, "sites": [["Ba", "4e", 0, 0.3386, 0.25], ["Zn", "4e", 0, 0.691, 0.25], ["Ir", "4a", 0, 0, 0], ["O", "4e", 0, 0.0591, 0.25], ["O", "8f", 0.0928, 0.1858, 0.5896], ["O", "8f", 0.2111, 0.4361, 0.9287]], "relaxed_in": "r²SCAN", "starting_structure": "a calculated one from the Alexandria database"}, "values": {"infrared_active_lines": 24, "strongest_line_cm-1": 579, "its_intensity_km_per_mol": 2356, "total_intensity_km_per_mol": 12175, "highest_polar_longitudinal_frequency_cm-1": 807, "lines": [{"frequency_cm-1": 15, "symmetry": "Bg", "relative_intensity": null, "raman_active": true, "kinetic_energy": "Ba 52%, O 28%, Zn 20%"}, {"frequency_cm-1": 59, "symmetry": "Bu (⊥ b)", "relative_intensity": 2, "raman_active": false, "kinetic_energy": "Ba 66%, Ir 24%"}, {"frequency_cm-1": 68, "symmetry": "Bg", "relative_intensity": null, "raman_active": true, "kinetic_energy": "O 49%, Ba 41%"}, {"frequency_cm-1": 107, "symmetry": "Ag", "relative_intensity": null, "raman_active": true, "kinetic_energy": "Ba 81%"}, {"frequency_cm-1": 109, "symmetry": "Bu (⊥ b)", "relative_intensity": 2, "raman_active": false, "kinetic_energy": "Zn 42%, Ir 26%, Ba 24%"}, {"frequency_cm-1": 118, "symmetry": "Bg", "relative_intensity": null, "raman_active": true, "kinetic_energy": "Ba 56%, Zn 36%"}, {"frequency_cm-1": 120, "symmetry": "Au (∥ b)", "relative_intensity": 0, "raman_active": false, "kinetic_energy": "Ir 41%, Ba 32%, Zn 20%"}, {"frequency_cm-1": 137, "symmetry": "Bu (⊥ b)", "relative_intensity": 1, "raman_active": false, "kinetic_energy": "Ir 37%, Ba 26%, Zn 26%"}, {"frequency_cm-1": 155, "symmetry": "Bu (⊥ b)", "relative_intensity": 14, "raman_active": false, "kinetic_energy": "Ir 37%, Zn 35%, O 17%"}, {"frequency_cm-1": 156, "symmetry": "Au (∥ b)", "relative_intensity": 3, "raman_active": false, "kinetic_energy": "Ir 50%, Ba 35%, O 16%"}, {"frequency_cm-1": 157, "symmetry": "Bg", "relative_intensity": null, "raman_active": true, "kinetic_energy": "Zn 57%, Ba 35%"}, {"frequency_cm-1": 165, "symmetry": "Ag", "relative_intensity": null, "raman_active": true, "kinetic_energy": "Zn 66%, O 22%"}, {"frequency_cm-1": 191, "symmetry": "Bu (⊥ b)", "relative_intensity": 1, "raman_active": false, "kinetic_energy": "Zn 41%, O 27%, Ir 23%"}, {"frequency_cm-1": 197, "symmetry": "Au (∥ b)", "relative_intensity": 12, "raman_active": false, "kinetic_energy": "Zn 42%, O 30%, Ir 25%"}, {"frequency_cm-1": 211, "symmetry": "Bg", "relative_intensity": null, "raman_active": true, "kinetic_energy": "Zn 58%, O 32%"}, {"frequency_cm-1": 219, "symmetry": "Au (∥ b)", "relative_intensity": 0, "raman_active": false, "kinetic_energy": "Ir 68%, O 30%"}, {"frequency_cm-1": 236, "symmetry": "Bg", "relative_intensity": null, "raman_active": true, "kinetic_energy": "O 94%"}, {"frequency_cm-1": 239, "symmetry": "Ag", "relative_intensity": null, "raman_active": true, "kinetic_energy": "O 94%"}, {"frequency_cm-1": 281, "symmetry": "Bu (⊥ b)", "relative_intensity": 62, "raman_active": false, "kinetic_energy": "O 79%"}, {"frequency_cm-1": 292, "symmetry": "Ag", "relative_intensity": null, "raman_active": true, "kinetic_energy": "O 100%"}, {"frequency_cm-1": 292, "symmetry": "Bu (⊥ b)", "relative_intensity": 5, "raman_active": false, "kinetic_energy": "O 92%"}, {"frequency_cm-1": 318, "symmetry": "Au (∥ b)", "relative_intensity": 0, "raman_active": false, "kinetic_energy": "O 60%, Ir 23%, Zn 16%"}, {"frequency_cm-1": 322, "symmetry": "Ag", "relative_intensity": null, "raman_active": true, "kinetic_energy": "O 80%, Zn 20%"}, {"frequency_cm-1": 342, "symmetry": "Bg", "relative_intensity": null, "raman_active": true, "kinetic_energy": "O 94%"}, {"frequency_cm-1": 342, "symmetry": "Bu (⊥ b)", "relative_intensity": 18, "raman_active": false, "kinetic_energy": "O 75%, Ir 19%"}, {"frequency_cm-1": 354, "symmetry": "Au (∥ b)", "relative_intensity": 21, "raman_active": false, "kinetic_energy": "O 89%"}, {"frequency_cm-1": 358, "symmetry": "Bu (⊥ b)", "relative_intensity": 16, "raman_active": false, "kinetic_energy": "O 81%"}, {"frequency_cm-1": 374, "symmetry": "Bg", "relative_intensity": null, "raman_active": true, "kinetic_energy": "O 95%"}, {"frequency_cm-1": 381, "symmetry": "Au (∥ b)", "relative_intensity": 6, "raman_active": false, "kinetic_energy": "O 82%, Ir 18%"}, {"frequency_cm-1": 398, "symmetry": "Ag", "relative_intensity": null, "raman_active": true, "kinetic_energy": "O 100%"}, {"frequency_cm-1": 407, "symmetry": "Au (∥ b)", "relative_intensity": 9, "raman_active": false, "kinetic_energy": "O 88%"}, {"frequency_cm-1": 421, "symmetry": "Bu (⊥ b)", "relative_intensity": 47, "raman_active": false, "kinetic_energy": "O 83%"}, {"frequency_cm-1": 443, "symmetry": "Bg", "relative_intensity": null, "raman_active": true, "kinetic_energy": "O 93%"}, {"frequency_cm-1": 465, "symmetry": "Au (∥ b)", "relative_intensity": 0, "raman_active": false, "kinetic_energy": "O 95%"}, {"frequency_cm-1": 485, "symmetry": "Ag", "relative_intensity": null, "raman_active": true, "kinetic_energy": "O 99%"}, {"frequency_cm-1": 531, "symmetry": "Bu (⊥ b)", "relative_intensity": 55, "raman_active": false, "kinetic_energy": "O 94%", "motion": "stretches Ir–O"}, {"frequency_cm-1": 549, "symmetry": "Bg", "relative_intensity": null, "raman_active": true, "kinetic_energy": "O 100%", "motion": "stretches Ir–O and Zn–O"}, {"frequency_cm-1": 564, "symmetry": "Au (∥ b)", "relative_intensity": 57, "raman_active": false, "kinetic_energy": "O 93%", "motion": "stretches Ir–O"}, {"frequency_cm-1": 579, "symmetry": "Bu (⊥ b)", "relative_intensity": 100, "raman_active": false, "kinetic_energy": "O 93%", "motion": "stretches Ir–O"}, {"frequency_cm-1": 582, "symmetry": "Ag", "relative_intensity": null, "raman_active": true, "kinetic_energy": "O 98%", "motion": "stretches Ir–O and Zn–O"}, {"frequency_cm-1": 625, "symmetry": "Bg", "relative_intensity": null, "raman_active": true, "kinetic_energy": "O 99%", "motion": "stretches Ir–O"}, {"frequency_cm-1": 648, "symmetry": "Bu (⊥ b)", "relative_intensity": 73, "raman_active": false, "kinetic_energy": "O 97%", "motion": "stretches Ir–O"}, {"frequency_cm-1": 679, "symmetry": "Au (∥ b)", "relative_intensity": 10, "raman_active": false, "kinetic_energy": "O 94%", "motion": "stretches Ir–O and Zn–O"}, {"frequency_cm-1": 709, "symmetry": "Ag", "relative_intensity": null, "raman_active": true, "kinetic_energy": "O 100%", "motion": "stretches Ir–O and Zn–O"}, {"frequency_cm-1": 797, "symmetry": "Bg", "relative_intensity": null, "raman_active": true, "kinetic_energy": "O 100%", "motion": "stretches Ir–O"}]}, "ground_state": {"method": "r²SCAN", "program": "dft", "energy_above_hull_meV_per_atom": 61, "magnetic_order": "antiferromagnetic"}, "notes_on_the_results": {"notes": ["The Born charges, as means over directions and each element's atoms, are 2.86 for Ba, 2.84 for Zn, 8.23 for Ir and −2.79 for O. A line's dipole needn't follow from the mean Born charges, since their principal values run from 2.08 to 3.50 for Ba, from 2.02 to 3.41 for Zn, from 6.02 to 11.60 for Ir and from −8.26 to −0.89 for O.", "The lowest vibration at Γ, at 15 cm⁻¹, is too near zero to tell whether the crystal would distort.", "The remaining notes are on the crystal's structure and ground state.", "The ground state's band edges weren't searched for again with spin–orbit coupling, so its gap with that may be too wide.", "Without a U, the gap in r²SCAN of a compound with moments on an open d shell can be several times too narrow."]}, "run_times": {"this_property": ["r²SCAN finite-difference Γ-point phonons with their ground state (32 atoms, 90 k-points, spin-polarised): 29 min on 16 vCPUs (Intel Xeon).", "r²SCAN single point with Berry-phase polarisation, 25 runs (32 atoms, 120 k-points, spin-polarised): 28 s to 2.9 min each on 16 vCPUs, summing to 49 min.", "HSE06 single point (32 atoms, 20 k-points, spin-polarised): 75 s on 16 vCPUs (Intel Xeon).", "HSE06 DFPT permittivity and Born charges with their ground state (32 atoms, 20 k-points, further k-points of its own for the field's response, spin-polarised): 50 min on 32 vCPUs (Intel Xeon).", "Together these used 48 vCPU-hours."]}}